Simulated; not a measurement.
{"material": "amorphous In₅₉Hf₃₀Sn₁₁ oxide", "family": "amorphous oxide semiconductors", "design": {"base": "In", "second": "Sn", "second_percent": 11, "third": "Hf", "third_percent": 30, "fourth": null, "fourth_percent": 0}, "nominal_atomic_percent": {"Hf": 11.09, "In": 21.81, "O": 63.03, "Sn": 4.07}, "method": "One cell of this glass, which learned potentials quenched from the melt and DFT then relaxed. One cell's values scatter about the glass's. Springs kept the hot anions from pairing. So fast a quench leaves more disorder than a real glass has, and the composition may really crystallise or unmix. VASP then calculated the cells in r²SCAN+rVV10 at one k-point, without spin. A cell counts as relaxed if no force is over 0.15 eV/Å. A learned potential proposes how the ions follow a strain or a field, and directions in which it slides are pinned. That can leave one cell's modulus a fifth too high. The moduli are Voigt's averages, an upper bound. Neighbours are counted within 1.32 times the cation's usual distance to its three nearest anions, and their means are over the cations. The mean bond length averages each kind of bond's median. The formation energy is from the elements' crystals and molecules, whose runs had their own cutoff and k-meshes, with no correction. The electrons' responses are plain r²SCAN's. The spectrum is of independent electrons on a finer mesh, with the empty bands raised by HSE06's shift. Tauc's line is fitted where α is 30,000 to 200,000 per cm, and no gap is given where it ends well below the cells' lowest transitions. The index is at 633 nm, from ε∞ in a finite field, with that spectrum's dispersion.", "check_against_measurements": {"summary": "Against measurements on dense films and bulk glasses of oxides and oxynitrides, this method's mean error, and its root-mean-square error in a change, were: density 1% low and 5% (45 cases); Young's modulus 18% low and 21% (29 cases); index 1% high and 3% (34 cases); dielectric constant κ 3% low and 37% (76 cases); Tauc gap 13% low and 23% (31 cases, and 1 with no value). Over amorphous materials of all sorts, they were 1% high and 2% for 50 bond lengths, and 1% high and 13% for 53 coordination numbers. No formation energy or thermal conductivity was compared.", "properties": {"density": {"bar": "met", "least_change_taken_as_resolved": "12%"}, "Young's modulus": {"bar": "missed, with an error in a change of 21% (23% among films), against a bar of 11% and 64% for predicting no change", "least_change_taken_as_resolved": "26%"}, "refractive index": {"bar": "missed, with an error in a change of 4.1% among films, against a bar of 3.5% and 19% for predicting no change", "least_change_taken_as_resolved": "7%"}, "dielectric constant κ": {"bar": "missed, with an error in a change of 37% (45% among films), against a bar of 15% and 90% for predicting no change", "least_change_taken_as_resolved": "57%"}, "mean bond length": {"bar": "missed, with an error in a change of 2.7% among films, against a bar of 2% and 22% for predicting no change", "least_change_taken_as_resolved": "4%"}, "mean coordination number": {"bar": "missed, with an error in a change of 13% (15% among films), against a bar of 10% and 69% for predicting no change", "least_change_taken_as_resolved": "17%"}}}, "atoms_in_the_cell": {"Hf": 12, "In": 22, "O": 65, "Sn": 4}, "density_g_per_cm3": 7.774, "youngs_modulus_gpa": 122.472, "mean_coordination": 6.0, "mean_bond_length_angstrom": 2.13, "formation_energy_ev_per_atom": -2.473, "bulk_modulus_gpa": 134.705, "shear_modulus_gpa": 45.412, "failures": [], "structure_from_the_learned_potential": {"cubic_cell_side_angstrom": 10.969, "positions_angstrom": {"Hf": [[0.808, 6.611, 1.934], [9.004, 4.184, 0.778], [1.402, 3.588, 6.629], [6.944, 2.983, 8.582], [1.427, 5.403, 9.821], [10.575, 9.625, 1.458], [6.032, 1.639, 0.342], [3.258, 3.666, 2.212], [4.636, 3.2, 5.866], [0.734, 2.351, 0.761], [8.391, 8.522, 7.058], [3.993, 5.975, 7.762]], "In": [[2.776, 0.505, 6.603], [10.626, 1.95, 8.816], [1.47, 8.616, 9.034], [0.062, 7.163, 5.547], [8.604, 6.855, 3.193], [6.354, 4.152, 2.724], [2.568, 9.257, 3.806], [6.863, 5.446, 5.83], [9.694, 7.266, 10.51], [4.936, 0.612, 3.342], [6.986, 6.526, 9.606], [2.672, 10.813, 0.457], [3.175, 5.996, 4.511], [4.139, 6.88, 1.108], [9.534, 4.952, 7.689], [8.067, 2.282, 5.672], [10.123, 4.084, 4.047], [3.323, 2.658, 9.55], [8.218, 10.537, 9.549], [0.458, 1.279, 3.847], [8.415, 10.076, 4.212], [4.996, 9.323, 9.156]], "O": [[6.866, 8.924, 5.67], [9.143, 7.981, 4.956], [1.005, 3.168, 4.746], [5.269, 7.246, 8.709], [6.64, 6.305, 3.926], [4.201, 1.328, 5.192], [10.693, 6.089, 3.655], [7.53, 1.54, 9.84], [4.09, 1.194, 10.868], [5.804, 7.857, 0.34], [1.554, 1.531, 9.935], [6.893, 0.542, 4.673], [4.96, 2.431, 2.187], [6.261, 1.865, 6.942], [10.513, 8.502, 7.173], [2.193, 5.385, 2.747], [5.608, 4.461, 7.313], [1.681, 10.086, 7.662], [3.194, 2.461, 7.343], [3.302, 4.718, 9.139], [10.67, 6.244, 8.976], [7.911, 6.59, 7.237], [7.914, 4.664, 9.153], [4.81, 6.731, 5.825], [0.704, 3.84, 8.56], [7.014, 9.965, 7.875], [3.168, 9.255, 10.162], [4.788, 4.978, 1.536], [10.117, 10.535, 3.185], [2.255, 6.662, 0.319], [4.007, 4.053, 4.112], [2.285, 6.848, 8.394], [7.183, 8.71, 2.982], [0.648, 1.541, 6.906], [0.173, 8.774, 10.584], [8.134, 6.086, 0.336], [6.414, 0.242, 1.906], [8.43, 4.803, 2.73], [1.403, 10.728, 5.022], [9.845, 7.693, 1.742], [4.612, 9.761, 4.717], [1.238, 8.578, 2.282], [3.052, 4.773, 6.314], [2.17, 3.773, 0.357], [9.536, 2.048, 4.315], [6.182, 10.425, 10.451], [4.411, 10.495, 7.515], [10.057, 10.92, 8.701], [0.238, 5.256, 6.353], [7.301, 3.141, 1.051], [9.056, 10.565, 6.14], [8.917, 2.724, 7.667], [8.298, 8.255, 9.225], [10.02, 2.8, 10.619], [0.686, 0.299, 1.065], [10.46, 3.333, 2.04], [8.721, 4.478, 5.69], [10.878, 5.519, 0.472], [5.42, 3.035, 9.836], [1.95, 2.111, 2.458], [8.665, 9.872, 0.587], [3.468, 10.452, 2.349], [1.996, 7.646, 5.053], [4.065, 7.554, 3.126], [6.417, 3.489, 4.771]], "Sn": [[5.614, 8.02, 4.374], [10.902, 10.539, 6.841], [6.779, 9.418, 1.138], [5.94, 10.776, 6.298]]}}, "structure_relaxed_by_dft": {"cubic_cell_side_angstrom": 10.972, "positions_angstrom": {"Hf": [[0.801, 6.609, 1.928], [8.997, 4.186, 0.762], [1.401, 3.585, 6.63], [6.939, 2.994, 8.581], [1.428, 5.401, 9.817], [10.579, 9.631, 1.458], [6.037, 1.636, 0.341], [3.277, 3.682, 2.186], [4.641, 3.2, 5.858], [0.735, 2.36, 0.764], [8.379, 8.517, 7.068], [3.995, 5.986, 7.749]], "In": [[2.775, 0.491, 6.61], [10.62, 1.955, 8.818], [1.503, 8.616, 9.069], [0.057, 7.168, 5.54], [8.6, 6.856, 3.188], [6.352, 4.168, 2.726], [2.57, 9.259, 3.808], [6.883, 5.433, 5.824], [9.695, 7.275, 10.508], [4.93, 0.621, 3.345], [6.973, 6.52, 9.636], [2.664, 10.833, 0.461], [3.159, 5.997, 4.508], [4.124, 6.911, 1.097], [9.542, 4.957, 7.69], [8.073, 2.26, 5.668], [10.13, 4.077, 4.042], [3.328, 2.654, 9.535], [8.223, 10.546, 9.552], [0.471, 1.276, 3.843], [8.423, 10.076, 4.216], [5.014, 9.333, 9.17]], "O": [[6.853, 8.916, 5.691], [9.134, 7.987, 4.947], [1.019, 3.163, 4.742], [5.266, 7.246, 8.715], [6.634, 6.3, 3.93], [4.204, 1.328, 5.198], [10.707, 6.088, 3.652], [7.533, 1.548, 9.842], [4.097, 1.189, 10.858], [5.807, 7.869, 0.341], [1.553, 1.536, 9.936], [6.897, 0.536, 4.68], [4.966, 2.441, 2.176], [6.248, 1.861, 6.95], [10.486, 8.499, 7.165], [2.201, 5.392, 2.733], [5.619, 4.457, 7.321], [1.679, 10.065, 7.666], [3.19, 2.457, 7.327], [3.294, 4.71, 9.116], [10.679, 6.253, 8.979], [7.923, 6.578, 7.235], [7.938, 4.662, 9.189], [4.791, 6.734, 5.832], [0.691, 3.845, 8.556], [7.013, 9.968, 7.883], [3.196, 9.249, 10.199], [4.789, 5.006, 1.519], [10.137, 10.526, 3.199], [2.235, 6.673, 0.306], [4.035, 4.067, 4.094], [2.293, 6.85, 8.391], [7.173, 8.71, 2.99], [0.635, 1.54, 6.908], [0.179, 8.788, 10.594], [8.128, 6.094, 0.36], [6.412, 0.244, 1.917], [8.439, 4.802, 2.728], [1.409, 10.726, 5.027], [9.851, 7.692, 1.74], [4.61, 9.763, 4.728], [1.244, 8.578, 2.278], [3.062, 4.759, 6.306], [2.17, 3.79, 0.346], [9.542, 2.031, 4.309], [6.194, 10.44, 10.466], [4.406, 10.489, 7.527], [10.063, 10.921, 8.707], [0.252, 5.259, 6.357], [7.298, 3.144, 1.053], [9.049, 10.568, 6.151], [8.902, 2.723, 7.664], [8.287, 8.252, 9.231], [10.018, 2.809, 10.616], [0.677, 0.312, 1.073], [10.457, 3.33, 2.038], [8.743, 4.469, 5.684], [10.87, 5.509, 0.467], [5.427, 3.054, 9.856], [1.968, 2.121, 2.44], [8.675, 9.868, 0.595], [3.454, 10.469, 2.355], [1.991, 7.651, 5.049], [4.069, 7.563, 3.125], [6.425, 3.474, 4.774]], "Sn": [[5.611, 8.018, 4.384], [10.9, 10.531, 6.852], [6.789, 9.423, 1.147], [5.935, 10.779, 6.307]]}}, "run_times": ["melt and quench on the learned potential PET-MAD-S 1.6 (with VASP's single points, to correct its pressure), 6 runs (100 to 103 atoms): 2,994 to 6,621 s each on 16 vCPUs (AMD EPYC, Intel Xeon).", "r²SCAN+rVV10 relaxation in VASP, 6 runs (100 to 103 atoms): 1,508 to 5,359 s each on 16 vCPUs (AMD EPYC, Intel Xeon).", "r²SCAN response to a field in VASP, 4 runs (100 atoms): 1,245 to 2,083 s each on 16 vCPUs (AMD EPYC, Intel Xeon).", "r²SCAN+rVV10 force constants in VASP, 4 runs (100 atoms): 844 to 1,642 s each on 16 vCPUs (AMD EPYC, Intel Xeon).", "r²SCAN+rVV10 elastic constants in VASP, 6 runs (100 to 103 atoms): 1,888 to 2,522 s each on 16 vCPUs (AMD EPYC, Intel Xeon).", "HSE06 levels in VASP, 4 runs (100 atoms): 208 to 406 s each on 16 vCPUs (AMD EPYC, Intel Xeon).", "r²SCAN optical spectrum in VASP, 4 runs (100 atoms): 1,080 to 2,915 s each on 16 vCPUs (Intel Xeon)."]}